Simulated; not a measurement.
{"formula": "V5Ge3", "space_group": "I4/mcm", "property": "relaxed structure and ground state", "method": {"name": "LDA", "program": "dft", "in_general": "The crystal is relaxed with density functional theory in a plane-wave PAW code, using LDA, the local density approximation, with spin. DFT starts from a learned potential's guess (PET-MAD or PET-OMat) where that lies near the starting structure, and from the starting structure too where the guess goes far. A few collinear magnetic orders are tried wherever a moment survives, and the relaxation keeps the starting symmetry unless such an order lowers it. All this is at 0 K, for perfectly ordered crystals, without zero-point energy, spin–orbit coupling, a Hubbard U or long-range dispersion forces.", "caveats": ["Its PAW files were made for PBE, and in tests two programs' LDA formation energies typically differed by 0.01 eV per atom, and by 0.02 in oxides."]}, "structure": {"cell": {"a": 9.384, "c": 4.732}, "sites": [["V", "4b", 0, 0.5, 0.25], ["V", "16k", 0.0756, 0.2287, 0], ["Ge", "4a", 0, 0, 0.25], ["Ge", "8h", 0.1659, 0.6659, 0]], "relaxed_in": "LDA", "starting_structure": "a calculated one from the Materials Project", "before_relaxation": {"space_group": "I4/mcm", "cell": {"a": 9.576, "c": 4.853}, "sites": [["V", "4b", 0, 0.5, 0.25], ["V", "16k", 0.0749, 0.2286, 0], ["Ge", "4a", 0, 0, 0.25], ["Ge", "8h", 0.1664, 0.6664, 0]]}}, "values": {"volume_Å3_per_atom": 13.02, "density_g_per_cm3": 7.53, "formation_energy_eV_per_atom": -0.436, "band_gap_eV": 0.0, "magnetic_order": "none"}, "notes_on_the_results": {"notes": ["Relaxed V₅Ge₃: space group I4/mcm, 16 atoms in the primitive cell, 13.02 Å³ per atom, 7.53 g/cm³", "Neighbours: V1 has 10 V (2 at 2.37 and 8 at 2.90 Å) and 4 Ge at 2.50 Å. V2 has 6 Ge at 2.47 to 2.70 Å and 9 V at 2.60 to 3.20 Å. Ge1 has 2 Ge at 2.37 Å and 8 V at 2.55 Å. Ge2 has 10 V (2 at 2.47, 4 at 2.50 and 4 at 2.70 Å).", "Formation energy: −0.436 eV per atom, from bcc V (space group Im-3m) and Ge (space group Fd-3m).", "Magnetism: no moments. No lower state came from starting with parallel or opposed spins.", "Band gap (LDA): none, so it is a metal. The density of states at the Fermi level, averaged over about 0.1 eV, is 0.58 per eV per atom."]}, "run_times": {"this_calculation": ["LDA single point, 16 runs: from 6 s (16 atoms, 160 k-points, light settings) to 35 s (32 atoms, 80 k-points, spin-polarised, light settings) on 4 vCPUs (AMD EPYC), summing to 5.4 min.", "LDA relaxation (16 atoms, 180 k-points, 5 steps): 14 s on 4 vCPUs (AMD EPYC).", "LDA single point with band energies (16 atoms, 320 k-points, bands at 129 k-points): 32 s on 16 vCPUs (AMD EPYC).", "Together these used 31 vCPU-minutes."]}}